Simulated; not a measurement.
{"formula": "Ni9Zn2Al", "space_group": "P4/mmm", "property": "Bader charges", "method": {"name": "r²SCAN, with Bader's analysis of the density", "program": "our DFT code", "known_error": "In our tests on over 100 crystals, our DFT code's and VASP's mean charges of an element differed by 0.01 e in the median, and by about 0.3 e at most, in perchlorates, where our DFT code's match a calculation with all the electrons."}, "notes": ["Sites are numbered by element in the order of the structure's list, and are given only where an element's atoms differ by 0.05 e or more.", "A Bader charge is not an oxidation state: in a salt it's usually smaller, and in an alloy it also counts how the atoms share the space.", "Our own script averages the atoms' charges, and gives any maximum of the density on a bond between two like atoms of a non-metal or metalloid to those atoms.", "Electrons between the atoms, as in an electride, count as an atom's unless the density has a maximum there.", "The remaining notes are on the crystal's structure and ground state.", "r²SCAN can give a metal moments that are too large, or that the real one lacks, and can choose the wrong order."], "structure": {"cell": {"a": 3.53, "c": 10.598}, "sites": [["Ni", "1a", 0, 0, 0], ["Ni", "2e", 0, 0.5, 0.5], ["Ni", "2g", 0, 0, 0.3329], ["Ni", "4i", 0, 0.5, 0.1659], ["Zn", "2h", 0.5, 0.5, 0.3335], ["Al", "1c", 0.5, 0.5, 0]], "relaxed_in": "r²SCAN", "starting_structure": "a calculated one from the Alexandria database"}, "values": {"mean_charges_e": {"Ni": -0.3, "Zn": 0.32, "Al": 2.06}, "charges_of_unlike_sites_e": {"Ni1": -0.65, "Ni2": -0.11, "Ni3": -0.11, "Ni4": -0.4}, "mean_basin_volumes_Å3": {"Ni": 11.8, "Zn": 10.4, "Al": 4.9}}, "ground_state": {"method": "r²SCAN", "program": "our DFT code", "energy_above_hull_meV_per_atom": 16, "magnetic_order": "ferromagnetic"}, "run_times": {"this_property": ["Our DFT code, r²SCAN single point with Bader charges (12 atoms, 726 k-points, spin-polarised): 41 s on 16 vCPUs (AMD EPYC)."]}}